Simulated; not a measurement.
{"film": "amorphous In–Ga–Zn oxide (In:Ga:Zn = 1:4:1)", "defect": "an oxygen vacancy", "method": "Plane-wave PAW DFT in VASP 6.6.1, with the potentials In_d, Ga_d_GW, Zn, O and H, at 450 eV, in a periodic amorphous cell of about 72 metal atoms, made self-consistent at the one k-point (¼, ¼, ¼). Each run begins with a rough one in PBEsol, which in a charged cell gives a BRMIX warning, as it starts from neutral atoms. Every run is a single point at a structure that r²SCAN relaxed in our DFT code, in a cell that a learned potential had quenched. A defect's structure is a minimum from a search about one site. It needn't be the lowest there, nor its charge the stable one. The cell has one defect for about 100 O, and a uniform background cancels any charge. Its O are matched to the perfect film's by the least movement, which also names any vacant site, and a distance from the defect is from the nearest of that site and its H. r²SCAN and LAK are meta-GGAs, and HSE06 is a screened hybrid. A quadrupole coupling, as NMR sees it, is C_Q = eQV_zz/h, where V_zz is the largest principal value in size of the electric field gradient at the nucleus, with the atoms at rest and no spin. η is that tensor's asymmetry, from 0 to 1, and near 1 the sign of C_Q means little. Q is 2.85783 for ²H, −25.58 for ¹⁷O, 772 for ¹¹⁵In, 107 for ⁷¹Ga and 122 for ⁶⁷Zn, in mb (Pyykkö, Mol. Phys. 116, 1328, 2018), the last good to 8%. The cores are frozen, so their polarisation is left out. The atoms described are any H, any hydroxyl's O, the nearest metal to any H on metal and, where electrons are trapped, the nearby metal or pair of metals whose spheres gain most s electrons in r²SCAN. Beside an H, those must also match the metals that hold the electrons in our DFT code. If that leaves no O or no metal, the most changed one is added, which is that within 4 Å whose 1s level the defect moves most, up or down. In, Ga and Zn count as bonded to O within 2.65, 2.35 and 2.5 Å, and to H within 2.45, 2.2 and 2.25, and H to O within 1.3.", "film's_making": "The film is modelled by 8 cubic, periodic and stoichiometric cells of 174 atoms, with no surface and no hydrogen of their own. A learned potential cooled each from a melt, at 10 K/ps from 1,900 to 700 K, at no pressure. r²SCAN relaxed the cells to zero pressure, though a cube keeps a shear stress of about 1 GPa, and aged them: it put a vacancy (neutral, and +2) or a proton at each O, or a hydride beside each metal atom, relaxed, undid that and relaxed again, and kept any form that was over 0.04 eV lower with no O–O or metal–metal bond. A wider search can still find lower ones. A sputtered or ALD film isn't made so, and its structure may differ.", "known_errors": "Against PySCF's r²SCAN with all electrons in 11 small molecules, the gradients at In, Ga and Zn were on average 10 to 12% too small with the usual potentials, and 2 to 4% with semicore ones, which free the next s and p shells. With either they were about 4% too small at O, and 3% too large at H. In four cells of amorphous InGaZnO₄, semicore potentials raised In's by 10%, Ga's by 9% and Zn's by 4%. No value here is corrected for that. In five defects' cells with the usual potentials, a cutoff of 600 eV or four k-points moved an element's in r²SCAN by under 1% on average. No larger cell was tried, and no second code has repeated a film.", "lab_check": "Against seven measured couplings of Zn, Ga and O in crystalline oxides and hydroxides, r²SCAN's median miss was 20%, which misses our bar of 15%, LAK's 20% and HSE06's 18%. r²SCAN's were 20 to 26% too small at three Ga, 43% at the one Zn, and up to 17% too large at three O. With semicore potentials, which we tried afterwards, its median miss was 18%. We found none at In or H, or in a film.", "series": "Quadrupole couplings: oxygen vacancies in amorphous In–Ga–Zn oxide (In:Ga:Zn = 1:4:1)", "cell": {"name": "cell 4, site 112", "atoms_with_no_defect": "In12 Ga48 Zn12 O102", "side_Å": 12.87, "film's_density_g/cm³": 5.53}, "charge": "+2", "metals_about_the_vacant_site_in_the_perfect_film": "Ga2Zn", "atoms_within_4_Å_of_the_defect_or_described_below,_by_their_numbers_in_this_cell,_xyz_in_Å": "the vacant site: 0.00 0.00 0.00; Ga 53: 0.61 2.03 0.37; O 134: -0.51 1.85 -1.10; Zn 69: -1.71 0.40 -1.72; O 100: 0.13 1.50 2.15; O 144: 1.95 -1.13 1.59; O 153: 2.38 1.38 0.45; O 113: -2.63 -0.88 -0.60; Ga 51: 0.64 -2.35 1.54; O 91: -0.81 -1.47 2.35; Ga 36: -1.12 0.29 2.81; O 106: -0.81 -2.21 -2.18; Ga 54: 3.17 -0.34 0.47; O 126: -0.15 -3.22 0.19; O 160: -2.79 0.60 2.11; Ga 27: -3.59 -0.59 0.91; Ga 50: 0.53 -3.40 -1.67; O 85: 0.58 3.83 0.65; O 130: 2.26 -3.03 -1.10", "about_this_form": ["The film doesn't go back once this defect is undone, so its changes include a lasting rearrangement."], "nuclei": [{"nucleus": "¹⁷O of atom 85", "is": "the most changed O within 4 Å", "neighbours_(and_how_many_O_each_metal_has)": "Ga at 1.82 Å (4 O), In at 2.17 Å (6 O), Ga at 2.24 Å (5 O)", "from_the_defect_Å": 3.92, "in_the_perfect_film": "Ga at 1.83 Å (4 O), Ga at 1.87 Å (4 O), In at 2.21 Å (6 O)", "moved_from_there_Å": 0.92, "in_the_perfect_film_in_r²SCAN": {"C_Q_MHz": 5.46, "η": 0.4}, "C_Q_MHz": {"r²SCAN": 4.58, "LAK": 4.35, "HSE06": 4.72}, "η": {"r²SCAN": 0.27, "LAK": 0.28, "HSE06": 0.29}}, {"nucleus": "⁷¹Ga of atom 50", "is": "the most changed metal within 4 Å", "neighbours": "O at 1.86, 1.86, 1.96, 1.97 and 1.99 Å; nearest metal Zn at 2.87 Å", "from_the_defect_Å": 3.83, "in_the_perfect_film": "O at 1.85, 1.93, 1.94, 1.97 and 1.97 Å; nearest metal Zn at 2.94 Å", "moved_from_there_Å": 0.11, "in_the_perfect_film_in_r²SCAN": {"C_Q_MHz": 13.3, "η": 0.15}, "C_Q_MHz": {"r²SCAN": -14.3, "LAK": -14.4, "HSE06": -14.9}, "η": {"r²SCAN": 0.69, "LAK": 0.67, "HSE06": 0.66}}], "other_atoms_within_4_Å": {"columns": "the atom (and its neighbours), its distance from the defect in Å, C_Q in MHz in the perfect film in r²SCAN, the same here in r²SCAN, LAK and HSE06, and η here in r²SCAN", "rows": ["Ga 53 (4 O) 2.15 -13.5 18.6 18.6 19.4 0.21", "O 134 (Ga2Zn, was Ga2Zn2) 2.22 -3.97 6.11 5.67 6.32 0.53", "Zn 69 (4 O) 2.46 20.8 25.3 25.9 25.9 0.69", "O 100 (Ga3) 2.62 4.84 5.61 5.25 5.82 0.07", "O 144 (Ga3) 2.75 6.46 6.08 5.71 6.24 0.52", "O 153 (Ga3) 2.78 5.83 6.67 6.30 6.83 0.42", "O 113 (InGaZn) 2.84 5.16 5.25 4.87 5.45 0.36", "Ga 51 (4 O) 2.88 -19.5 -27.5 -27.5 -28.7 0.50", "O 91 (Ga3) 2.89 5.80 5.84 5.50 6.04 0.36", "Ga 36 (4 O) 3.04 -15.0 -8.7 -8.7 -9.1 0.37", "O 106 (In2Ga, was In2GaZn) 3.21 -2.98 3.78 3.51 4.00 0.41", "Ga 54 (4 O) 3.22 -22.6 -24.3 -24.3 -25.3 0.59", "O 126 (InGa2) 3.23 3.75 -3.41 -3.21 3.53 0.98", "O 160 (Ga3) 3.55 5.23 5.54 5.10 5.79 0.07", "Ga 27 (4 O) 3.75 23.3 18.8 18.8 19.6 0.19", "O 130 (Ga2Zn) 3.94 4.92 4.22 4.01 4.31 0.58"]}, "run_times": ["r²SCAN ground state, with core levels and field gradients, in VASP, 2 runs (173 to 174 atoms): 343 to 909 s each on 16 vCPUs (AMD EPYC, Intel Xeon).", "LAK ground state, with core levels and field gradients, in VASP (173 atoms): 700 s on 16 vCPUs (Intel Xeon).", "HSE06 ground state, with core levels and field gradients, in VASP (173 atoms): 3,339 s on 16 vCPUs (AMD EPYC)."]}